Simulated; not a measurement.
{"formula": "Nb4MoIr5", "space_group": "P4/mmm", "property": "Mössbauer parameters", "of": {"nucleus": "193Ir"}, "method": {"name": "r²SCAN", "program": "dft", "known_error": "These runs use's own PAW data, which differ from the ground state's."}, "notes": ["Spin–orbit coupling is left out, which can move the gradients at and beside Ir. In our tests it moved some heavy elements' by next to nothing, and Bi's in Bi₂Se₃ by over half."], "caution": "Some of these results are doubtful; see the notes after them.", "structure": {"cell": {"a": 2.835, "c": 19.425}, "sites": [["Nb", "2g", 0, 0, 0.1991], ["Nb", "2g", 0, 0, 0.3995], ["Mo", "1a", 0, 0, 0], ["Ir", "1d", 0.5, 0.5, 0.5], ["Ir", "2h", 0.5, 0.5, 0.0958], ["Ir", "2h", 0.5, 0.5, 0.2993]], "relaxed_in": "r²SCAN", "starting_structure": "a calculated one from the Alexandria database"}, "values": {"sites": {"Ir1": {"isomer_shift_mm_per_s": 1.14, "quadrupole_splitting_mm_per_s": 1.58, "Vzz_1e21_V_per_m2": 10.3, "asymmetry": 0, "Vzz_axis": "along c"}, "Ir2": {"isomer_shift_mm_per_s": 1.0, "quadrupole_splitting_mm_per_s": 0.14}, "Ir3": {"isomer_shift_mm_per_s": 1.15, "quadrupole_splitting_mm_per_s": 1.04, "Vzz_1e21_V_per_m2": 6.76, "asymmetry": 0, "Vzz_axis": "along c"}}, "mean_isomer_shift_mm_per_s": 1.08}, "ground_state": {"method": "r²SCAN", "program": "dft", "energy_above_hull_meV_per_atom": 24, "magnetic_order": "none"}, "notes_on_the_results": {"notes": ["The parameters are for atoms at rest. Velocities are for the γ ray of 73 keV. The splitting has the sign of eQVzz, for the ground level's tabulated quadrupole moment Q of +751 mb (Stone, IAEA, INDC(NDS)-0833, 2021). A site's number counts its element's sites in the structure's order.", "At Ir1, a coarser mesh of k-points changes the quadrupole splitting by 0.09 mm/s.", "At Ir2, a coarser mesh of k-points changes the quadrupole splitting by 0.09 mm/s.", "So its gradient, in 10²¹ V/m², isn't given as a value: Vzz = +0.90 along c and η = 0.", "At Ir3, a coarser mesh of k-points changes the quadrupole splitting by 0.09 mm/s.", "By Löwdin's projections in the DFT code, Ir1's d orbitals hold 7.92 electrons, and dxy + dx²−y² − (dxz + dyz)/2 − dz² is +0.01, with z along the axis of Vzz; Ir2's d orbitals hold 7.88 electrons, and dxy + dx²−y² − (dxz + dyz)/2 − dz² is −0.01, with z along the axis of Vzz; Ir3's d orbitals hold 7.91 electrons, and dxy + dx²−y² − (dxz + dyz)/2 − dz² is +0.01, with z along the axis of Vzz. These counts move charge from anions to cations, so they compare only between sites with like neighbours, and to about 0.03 electron. A positive imbalance makes Vzz more positive, but uneven p orbitals, which aren't counted, often outweigh it.", "The isomer shift is against Ir metal, from the density at the nucleus by a straight line that is fitted to the measured shifts of 7 sites. So few sites make the known error itself unsure, and five of them are complex ions, which we calculated in salts of our own choice."]}, "run_times": {"this_property": ["r²SCAN single point with electric field gradients (10 atoms, 2,400 k-points): 92 s on 4 vCPUs (Intel Xeon).", "r²SCAN single point with electric field gradients on a coarser k-mesh as a check (10 atoms, 1,296 k-points): 48 s on 4 vCPUs (Intel Xeon).", "r²SCAN single point (10 atoms, 576 k-points): 28 s on 4 vCPUs (AMD EPYC).", "Together these used 11 vCPU-minutes."]}}